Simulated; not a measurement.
{"formula": "Ba8In6O17", "space_group": "C2/m", "property": "band gap", "method": {"name": "HSE06, without phonons or spin–orbit coupling, but for the values that name the coupling", "program": "dft", "known_error": "In our tests on 31 oxides and halides of Zn, Cd, Ga, In, Ge, Sn or Sb, HSE06's gap was nearly always narrower than the measured one, by 0.55 eV on average."}, "values": {"band_gap_eV": 1.67, "gap_type": "direct", "valence_top_at": "Γ", "conduction_bottom_at": "Γ", "least_direct_gap_eV": 1.67, "band_gap_with_spin_orbit_eV": 1.66}, "structure": {"cell": {"a": 6.122, "b": 29.406, "c": 6.107, "beta": 90.07}, "sites": [["Ba", "8j", 0.2429, 0.2055, 0.7654], ["Ba", "8j", 0.2431, 0.4316, 0.2573], ["In", "4i", 0.2368, 0, 0.2361], ["In", "8j", 0.229, 0.3598, 0.726], ["O", "2a", 0, 0, 0], ["O", "2b", 0, 0.5, 0], ["O", "2c", 0, 0, 0.5], ["O", "4g", 0, 0.3629, 0], ["O", "4h", 0, 0.1339, 0.5], ["O", "4h", 0, 0.3415, 0.5], ["O", "8j", 0.1841, 0.2074, 0.1946], ["O", "8j", 0.189, 0.432, 0.6927]], "relaxed_in": "r²SCAN", "starting_structure": "a calculated one from the Materials Project"}, "ground_state": {"method": "r²SCAN", "program": "dft", "energy_above_hull_meV_per_atom": 80, "band_gap_eV": 0.94, "magnetic_order": "none"}, "notes_on_the_results": {"notes": ["The gap with spin–orbit coupling is HSE06's, less the 0.01 eV that the coupling takes from the gap in r²SCAN on this structure.", "The remaining notes are on the crystal's structure and ground state.", "The crystal's relaxation began in space group P-1 with 31 atoms in the primitive cell, and ended within 0.03 Å of the higher symmetry of space group C2/m."]}, "run_times": {"this_property": ["HSE06 single point with band energies (31 atoms, 30 k-points, bands at 6 k-points): 45 s on 32 vCPUs (AMD EPYC).", "r²SCAN+SOC single point with band energies (31 atoms, 36 k-points, with a search for the band edges over many further k-points): 78 s on 16 vCPUs (AMD EPYC).", "Together these used 45 vCPU-minutes.", "Of these, the runs added for a study of the band edges with spin–orbit coupling (methods run: r²SCAN+SOC) used 21 vCPU-minutes.", "A calculation may also rest on runs that weren't added for it."]}}